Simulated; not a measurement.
{"formula": "SrC2", "space_group": "C2/c", "property": "refractive index and optical absorption", "method": {"name": "r²SCAN by independent particles, moved to HSE06's gap, without excitons, local fields, phonons or spin–orbit coupling", "program": "dft", "known_error": "In our tests on 54 crystals with direct gaps over 1.2 eV, it missed the refractive index measured below the gap by 3% on average, while Abbe numbers were about a quarter too high, and absorption near the edge was often only half the measured."}, "notes": ["Local fields, which are strong in a molecule or a molecular ion, would lower the index most along its bonds, and can halve the birefringence.", "The onsets share the error of HSE06's gap. In our tests on 150 semiconductors to which it gave 1 to 4 eV, HSE06 missed the measured gap by 0.3 eV on average, and was up to about 1 eV too narrow in ionic ones.", "Coordinates of k are in the reciprocal axes of the conventional cell.", "The remaining notes are on the crystal's structure and ground state.", "The gap in r²SCAN is typically 20 to 30% too narrow, by our tests."], "structure": {"cell": {"a": 7.04, "b": 4.455, "c": 7.717, "beta": 107.29}, "sites": [["Sr", "4e", 0, 0.1796, 0.25], ["C", "8f", 0.2218, 0.3543, 0.9439]], "relaxed_in": "r²SCAN", "starting_structure": "a calculated one from the Materials Project"}, "values": {"refractive_index_at_long_wavelengths": 1.85, "electronic_permittivity": 3.44, "refractive_index_at_589_nm": 1.9, "refractive_index_at_589_nm_by_polarisation": {"at 10° from a": 1.8, "at 27° from c": 1.93, "along b": 1.96}, "birefringence_at_long_wavelengths": 0.139, "birefringence_at_589_nm": 0.158, "abbe_number": 26, "onset_of_direct_absorption_at_1_per_μm_eV": 4.18, "onset_above_band_gap_eV": 0.71, "onset_of_direct_absorption_at_10_per_μm_eV": 4.87, "direct_absorption_at_589_nm_per_μm": 0, "efficiency_of_an_ideal_solar_cell_0.5_μm_thick_by_direct_absorption_percent": 0.0}, "ground_state": {"method": "r²SCAN", "program": "dft", "energy_above_hull_meV_per_atom": 0, "magnetic_order": "none"}, "notes_on_the_results": {"notes": ["Every transition is moved up by 0.97 eV, which makes the least direct gap 3.82 eV, as in HSE06. The band gap in HSE06 is 3.48 eV, and without phonons nothing is absorbed between the two.", "The transition across r²SCAN's least direct gap, at the zone-boundary point k = (1, 0, 0), is forbidden or nearly so: its Kane energy 2|p|²/m is under 0.01 eV. The first transition at that point whose mean Kane energy is 1 eV or more lies 0.64 eV higher.", "Direct absorption that is under 1 per μm, but can still matter in a thick piece, begins at the least direct gap of 3.82 eV.", "Some polarisation reaches 1 per μm at 4.13 eV, and at 4.61 eV all of them do, a spread of 0.48 eV.", "Up to 11 eV, the mean ε₂, smoothed, has peaks of 3.8 at 8.6 eV and 4.2 at 9.9 eV."]}, "run_times": {"this_property": ["HSE06 single point with band energies (6 atoms, 75 k-points, bands at 2 k-points): 19 s on 16 vCPUs (AMD EPYC).", "r²SCAN single point with independent-particle optics, 2 runs (6 atoms, 147 k-points): 6 s (1 k-point for the optics, 22 empty bands) and 74 s (34 empty bands) on 4 vCPUs (Intel Xeon).", "Together these used 10 vCPU-minutes."]}}